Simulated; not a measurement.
{"formula": "Zn3MnCr8Se16", "space_group": "R3m", "property": "orbital make-up of the electronic states", "method": {"name": "r²SCAN, with Löwdin's projections of the states", "program": "our DFT code", "known_error": "In our tests on 61 crystals, our DFT code and VASP agreed within 0.05 eV on a centre and 1 point on a share nine times in ten, but another choice of orbitals often changes a share by 10 to 60% of itself, and typically moves a centre by 0.1 eV, or by 0.3 for an early metal's d and 0.7 for a metal's p."}, "notes": ["Our DFT code projects the states on free atoms' orbitals, made orthogonal by Löwdin's method, and our own script averages over energy, so counts and shares are approximate.", "A shell's centre is the mean energy of the middle 80% of its filled states, over all its element's atoms, and its marks are the means around their 10% and 90% points. Its count includes its share of the bonds, so a formally empty shell has one too.", "In our tests against measurement (in arXiv:1505.05245 and arXiv:2007.11150), r²SCAN put the d states of Zn and Cd 1.6 to 3.2 eV too high.", "The shares of the highest filled and the lowest empty state are means over any states that are degenerate with them. Those within 0.3 eV can differ, since a flatter band nearby can outweigh that state.", "The rest of the states lies in shells that aren't named, such as most elements' outer s, or in no orbital, as between the atoms. Most metals' empty p shells aren't projected on, so their neighbours' counts and shares take in part of that weight.", "These states are calculated without spin–orbit coupling, which would split Se 4p.", "The remaining notes are on the crystal's structure and ground state.", "r²SCAN can choose the wrong magnetic order, or give one to a crystal that really has none."], "caution": "The crystal's structure or ground state is in some doubt; see the notes after the results.", "values": {"filled_shells": {"Zn 3d": {"electrons_per_atom": 10.0, "centre_eV": -7.09, "lower_mark_eV": -7.2, "upper_mark_eV": -6.7}, "Mn 3d": {"electrons_per_atom": 5.3, "centre_eV": -3.29, "lower_mark_eV": -4.6, "upper_mark_eV": -1.6}, "Cr 3d": {"electrons_per_atom": 4.7, "centre_eV": -2.28, "lower_mark_eV": -4.8, "upper_mark_eV": -1.2}, "Se 4p": {"electrons_per_atom": 4.8, "centre_eV": -2.99, "lower_mark_eV": -5.1, "upper_mark_eV": -1.1}}, "shares_within_0.3_eV_of_the_valence_band_top_percent": {"Se 4p": 80, "Cr 3d": 13, "Mn 3d": 4, "Zn 3d": 1, "the rest": 3}, "shares_within_0.3_eV_of_the_conduction_band_bottom_percent": {"Cr 3d": 60, "Se 4p": 22, "the rest": 18}, "shares_of_the_highest_filled_state_percent": {"Se 4p": 91, "Mn 3d": 4, "Cr 3d": 1, "Zn 3d": 1, "the rest": 2}, "shares_of_the_lowest_empty_state_percent": {"Cr 3d": 59, "Se 4p": 2, "the rest": 39}, "other_spins_edge_below_the_valence_band_top_eV": 0.34, "other_spins_edge_above_the_conduction_band_bottom_eV": 0.03, "top_and_bottom_have_opposite_spins": true}, "structure": {"cell": {"a": 7.472, "c": 36.609}, "sites": [["Zn", "3a", 0, 0, 0], ["Zn", "3a", 0, 0, 0.1249], ["Zn", "3a", 0, 0, 0.5], ["Mn", "3a", 0, 0, 0.6252], ["Cr", "3a", 0, 0, 0.3126], ["Cr", "3a", 0, 0, 0.8124], ["Cr", "9b", 0.1664, 0.8336, 0.3963], ["Cr", "9b", 0.1668, 0.8332, 0.8954], ["Se", "3a", 0, 0, 0.1919], ["Se", "3a", 0, 0, 0.433], ["Se", "3a", 0, 0, 0.6932], ["Se", "3a", 0, 0, 0.9326], ["Se", "9b", 0.1525, 0.8475, 0.2689], ["Se", "9b", 0.1541, 0.8459, 0.7694], ["Se", "9b", 0.1793, 0.8207, 0.0226], ["Se", "9b", 0.1793, 0.8207, 0.5222]], "relaxed_in": "r²SCAN", "starting_structure": "a calculated one from the Materials Project"}, "ground_state": {"method": "r²SCAN", "program": "our DFT code", "energy_above_hull_meV_per_atom": 0, "magnetic_order": "ferromagnetic"}, "notes_on_the_results": {"notes": ["Energies are from the valence-band top, and states are counted down to −12 eV, or −17 for Zn 3d, Cr 3d and Se 4p. A shell may have gaps between its marks, so its centre is a mean and needn't be a level. Weight in a distant band can pull a mark far out, and the centre too.", "The remaining notes are on the crystal's structure and ground state.", "Without a U, the gap in r²SCAN of a compound with moments on an open d shell can be several times too narrow."]}, "run_times": {"this_property": ["Our DFT code, r²SCAN single point with density of states (28 atoms, 5×5×5 k-mesh, 9×9×9 k-mesh for the density of states, spin-polarised): 9.3 min on 16 vCPUs (AMD EPYC)."]}}